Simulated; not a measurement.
{"formula": "C34H20", "space_group": "C2", "property": "relaxed structure and formation energy", "method": {"name": "r²SCAN+rVV10", "program": "dft", "known_error": "On molecular and organic crystals with hydrogen in our tests, none with a Hubbard U, it put 14 formation energies 0.1 eV per atom below their measured enthalpies, and made volumes 5% too small, on average. Its competing phases and elements may have used any of our builds. Put on one zero, their energies agreed within 0.13 meV per atom in nine of ten, but about one magnetic run in fifty ended in another state."}, "notes": ["The hull is built from a list of measured and predicted phases of these elements, in the same method. Most of those were relaxed by a learned potential and then loosely by DFT, which in a few left the potential's cell as it was.", "The formation energy leaves out zero-point energy, which matters with so much hydrogen.", "The cohesive energy is relative to free atoms, and not to free molecules.", "An organic compound can lie far above the hull and still keep, since its bonds change only over high barriers.", "The groups are judged by their atoms' distances, and leave out bonds to metals.", "A label such as C1 counts that element's sites, in the structure's order.", "The formation energy is relative to graphite and H₂ molecules.", "Our list of phases has no other structure of this formula, so none was compared.", "In a crystal of molecules, the gap in r²SCAN+rVV10 was typically 35 to 45% narrower than by G₀W₀ in our tests."], "structure": {"cell": {"a": 16.265, "b": 8.418, "c": 10.895, "beta": 128.51}, "sites": [["C", "4c", 0.0161, 0, 0.0748], ["C", "4c", 0.0399, 0.5406, 0.7266], ["C", "4c", 0.0463, 0.0996, 0.7802], ["C", "4c", 0.051, 0.5316, 0.3887], ["C", "4c", 0.0587, 0.9949, 0.8909], ["C", "4c", 0.1201, 0.1077, 0.7556], ["C", "4c", 0.1281, 0.0103, 0.2143], ["C", "4c", 0.1439, 0.8898, 0.9682], ["C", "4c", 0.1363, 0.5358, 0.1727], ["C", "4c", 0.1587, 0.524, 0.5218], ["C", "4c", 0.1694, 0.9051, 0.3397], ["C", "4c", 0.1944, 0.1259, 0.2257], ["C", "4c", 0.2084, 0.0079, 0.8399], ["C", "4c", 0.2008, 0.6342, 0.6443], ["C", "4c", 0.2172, 0.8954, 0.9428], ["C", "4c", 0.2099, 0.5225, 0.1719], ["C", "4c", 0.2252, 0.4097, 0.5313], ["H", "4c", 0.0202, 0.1801, 0.2832], ["H", "4c", 0.0728, 0.5457, 0.1773], ["H", "4c", 0.1207, 0.5479, 0.8267], ["H", "4c", 0.1116, 0.1942, 0.6745], ["H", "4c", 0.1186, 0.8172, 0.3344], ["H", "4c", 0.153, 0.8041, 0.05], ["H", "4c", 0.1506, 0.7257, 0.6356], ["H", "4c", 0.1622, 0.2116, 0.1321], ["H", "4c", 0.1942, 0.3257, 0.4364], ["H", "4c", 0.2165, 0.3146, -0.0053]], "relaxed_in": "r²SCAN+rVV10", "before_relaxation": {"source": "a measured one from the Crystallography Open Database", "space_group": "C2", "cell": {"a": 16.557, "b": 8.834, "c": 11.177, "beta": 129.01}, "sites": [["C", "4c", 0.0165, 0, 0.0725], ["C", "4c", 0.0318, 0.5375, 0.7185], ["C", "4c", 0.0497, 0.1012, 0.7937], ["C", "4c", 0.0545, 0.5274, 0.3913], ["C", "4c", 0.0583, 0.9965, 0.8939], ["C", "4c", 0.1223, 0.1074, 0.77], ["C", "4c", 0.1283, 0.01, 0.2119], ["C", "4c", 0.1388, 0.892, 0.9623], ["C", "4c", 0.1498, 0.529, 0.1792], ["C", "4c", 0.1622, 0.5207, 0.5269], ["C", "4c", 0.1697, 0.9034, 0.329], ["C", "4c", 0.1919, 0.1238, 0.2298], ["C", "4c", 0.2038, 0.0064, 0.8416], ["C", "4c", 0.2042, 0.6303, 0.6402], ["C", "4c", 0.2096, 0.898, 0.9361], ["C", "4c", 0.2168, 0.5185, 0.173], ["C", "4c", 0.2259, 0.4085, 0.543], ["H", "4c", 0.006, 0.1684, 0.2586], ["H", "4c", 0.0961, 0.5375, 0.1843], ["H", "4c", 0.101, 0.5456, 0.8066], ["H", "4c", 0.1159, 0.1808, 0.7048], ["H", "4c", 0.1272, 0.8284, 0.3213], ["H", "4c", 0.145, 0.8174, 0.0263], ["H", "4c", 0.1625, 0.7088, 0.6292], ["H", "4c", 0.165, 0.1974, 0.1539], ["H", "4c", 0.1987, 0.335, 0.4671], ["H", "4c", 0.237, 0.3271, 0.0166]]}}, "values": {"formation_energy_eV_per_atom": 0.216, "energy_above_hull_meV_per_atom": 336, "cohesive_energy_eV_per_atom": 5.5, "band_gap_eV": 2.29, "gap_is_direct": true, "least_direct_gap_eV": 2.29, "density_g_per_cm3": 1.22, "volume_Å3_per_atom": 10.81, "magnetic_order": "none", "covalent_groups_of_non_metals_per_formula_unit": {"C34H20": 1}, "dimensions_of_bonding": 0, "is_polar": true, "nearest_neighbours_Å": {"C–H": 1.06, "C–C": 1.21}, "neighbours": {"C1, C5 and C7": "3 C at 1.37 to 1.48 Å", "C2 and C9": "1 H at 1.06 to 1.07 Å and 1 C at 1.21 Å", "C3, C6, C8, C11, C12, C14, C15 and C17": "1 H at 1.08 Å and 2 C at 1.38 to 1.41 Å (C–C–C 120 to 121°)", "C4 and C16": "2 C (1 at 1.21 and 1 at 1.42 Å) (176 to 178° apart)", "C10 and C13": "3 C at 1.40 to 1.42 Å", "H1, H2, H3, H4, H5, H6, H7, H8, H9 and H10": "1 C at 1.06 to 1.08 Å"}, "lowest_mixture_of_other_formulas": [{"formula": "C", "share_of_atoms": 0.537}, {"formula": "CH4", "space_group": "I-43m", "share_of_atoms": 0.463, "formation_energy_eV_per_atom": -0.258, "structure_is_from": "the Materials Project"}], "energy_above_that_mixture_meV_per_atom": 336}, "measured": ["Measured at 298 K: a = 16.557 Å, b = 8.834 Å, c = 11.177 Å and β = 129.01° (Li et al., The Journal of Physical Chemistry C, 2017; COD 1547194). The relaxed volume is 8.1% smaller. In the measured cell, the relaxed fractional coordinates put every atom but H within 0.20 Å of its measured place, and every H within 0.35 Å. A measured place of H is often rough, above all where it was found with X-rays, which hardly see H and put it too near the atom that it is bonded to. One C atom's nearest C in the measured crystal lies at 1.16 Å, and in the relaxed one those two lie 1.21 Å apart. Either the calculation or the measurement may be at fault, since published coordinates are often much less sure than the cell.", "Measured: volume 11.76 Å³/atom (298 K, diffraction)."], "notes_on_the_results": {"notes": ["DFT reaches this structure both by itself and after a learned potential has taken the relaxation's first steps. No distortion of lower symmetry was looked for, except any that an order of spins or orbitals brings, so the crystal may be unstable against one.", "Its volume ends 8% smaller than in the measured structure from which it began. The calculation leaves out thermal and zero-point expansion.", "The strongest bonds, judged by their lengths, form separate C₃₄H₂₀ groups, and the shortest contact between those is H–H at 2.33 Å. Between atoms other than H it is C–C at 3.35 Å.", "No moments survive from a start with parallel spins.", "The band gap is direct, at a point near k = (0.6, 0, −0.39). Here k is in the reciprocal axes of the conventional cell."]}, "run_times": {"relaxation_and_ground_state": ["The learned potential PET-MAD, first guess at the structure, which DFT may not use (54 atoms): 39 s on 4 vCPUs (AMD EPYC).", "r²SCAN+rVV10 single point, 2 runs (54 atoms, spin-polarised): 14 s (18 k-points) and 17 s (16 k-points) on 16 vCPUs (AMD EPYC).", "r²SCAN+rVV10 relaxation, 3 runs (54 atoms): from 21 s (16 k-points, 10 steps) to 28 s (16 k-points, 12 steps) on 16 vCPUs (AMD EPYC), summing to 70 s.", "r²SCAN+rVV10 single point with band energies, 3 runs (54 atoms, 24 k-points): from 20 s (bands at 36 k-points) to 25 s (bands at 48 k-points) on 16 vCPUs (AMD EPYC), summing to 67 s.", "Together these used 47 vCPU-minutes."]}}